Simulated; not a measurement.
{"formula": "Sr2CuAuSb2", "space_group": "P-6m2", "property": "band gap", "method": {"name": "HSE06, without phonons or spin–orbit coupling, but for the values that name the coupling", "program": "dft", "known_error": "In our tests on 80 compounds of Cu or Ag, HSE06 missed the measured gap by 0.35 eV on average, and was usually too narrow."}, "notes": ["The change that spin–orbit coupling makes to the gap is from HSE06 made self-consistent with it."], "caution": "Some of these results are doubtful; see the notes after them.", "values": {"band_gap_eV": 0.2, "gap_type": "direct", "valence_top_at": "Γ", "conduction_bottom_at": "Γ", "least_direct_gap_eV": 0.2, "band_gap_with_spin_orbit_eV": 0.0}, "structure": {"cell": {"a": 4.615, "c": 8.723}, "sites": [["Sr", "2g", 0, 0, 0.2485], ["Cu", "1c", "1/3", "2/3", 0], ["Au", "1f", "2/3", "1/3", 0.5], ["Sb", "1d", "1/3", "2/3", 0.5], ["Sb", "1e", "2/3", "1/3", 0]], "relaxed_in": "r²SCAN+rVV10", "starting_structure": "a calculated one from the Open Quantum Materials Database"}, "ground_state": {"method": "r²SCAN+rVV10", "program": "dft", "energy_above_hull_meV_per_atom": 14, "band_gap_eV": 0.0, "band_gap_with_spin_orbit_eV": 0.0, "magnetic_order": "none"}, "notes_on_the_results": {"notes": ["With the coupling, any gap is under 0.05 eV.", "The remaining notes are on the crystal's structure and ground state.", "The crystal's relaxation began in space group P3m1 with 6 atoms in the primitive cell, and ended within 0.03 Å of the higher symmetry of space group P-6m2.", "The ground state's bands, in r²SCAN+rVV10, touch or overlap only slightly, and that functional can close a real gap."]}, "run_times": {"this_property": ["HSE06 single point with band energies, 3 runs (6 atoms, 108 k-points): from 22 s (bands at 6 k-points) to 29 s (bands at 4 k-points) on 16 vCPUs (AMD EPYC), summing to 79 s.", "HSE06+SOC single point with band energies (6 atoms, 108 k-points, bands at 2 k-points): 2.9 min on 16 vCPUs (AMD EPYC).", "Together these used 67 vCPU-minutes."]}}